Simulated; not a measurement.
{"formula": "Zn2SiO5", "space_group": "Imm2", "property": "infrared spectrum", "method": {"name": "r²SCAN, from the harmonic vibrations at Γ and the Born charges", "program": "dft", "known_error": "In our tests of r²SCAN on 200 measured infrared and Raman lines of 41 crystals, half of the frequencies were within 1.6% and nine in ten within 7%, soft ones worst, but no intensity was compared with a measurement."}, "notes": ["By symmetry, the optical modes are 9A2, seen in Raman spectra alone; and 13A1 + 11B1 + 12B2, seen in both Raman and infrared spectra.", "Only a few kinds of bond are examined in naming a mode's motion, so it may also stretch others.", "The lines are at their harmonic, transverse frequencies. Stability away from Γ wasn't calculated. Intensities are areas, averaged over directions and for a mole of the formula as it's written. A relative one has the largest as 100, and is null where symmetry forbids the line. Brackets give the direction of the field that is absorbed. Only the main shares of the kinetic energy are given.", "The remaining notes are on the crystal's structure and ground state.", "The gap in r²SCAN is typically 20 to 30% too narrow, by our tests."], "structure": {"cell": {"a": 7.686, "b": 11.125, "c": 5.078}, "sites": [["Zn", "8e", 0.2222, 0.1541, 0], ["Si", "4d", 0, 0.1376, 0.488], ["O", "2a", 0, 0, 0.3782], ["O", "2b", 0, 0.5, 0.629], ["O", "4c", 0.3471, 0, 0.9613], ["O", "4d", 0, 0.1431, 0.8072], ["O", "8e", 0.1733, 0.1996, 0.3665]], "relaxed_in": "r²SCAN", "starting_structure": "a calculated one from the Alexandria database"}, "values": {"infrared_active_lines": 36, "strongest_line_cm-1": 935, "its_intensity_km_per_mol": 664, "total_intensity_km_per_mol": 4018, "highest_polar_longitudinal_frequency_cm-1": 1113, "lines": [{"frequency_cm-1": 102, "symmetry": "B1 (∥ a)", "relative_intensity": 0, "raman_active": true, "kinetic_energy": "Zn 58%, O 40%"}, {"frequency_cm-1": 105, "symmetry": "A2", "relative_intensity": null, "raman_active": true, "kinetic_energy": "Zn 89%"}, {"frequency_cm-1": 120, "symmetry": "A2", "relative_intensity": null, "raman_active": true, "kinetic_energy": "O 85%", "motion": "turns Si₂O₇ groups"}, {"frequency_cm-1": 128, "symmetry": "B2 (∥ b)", "relative_intensity": 3, "raman_active": true, "kinetic_energy": "Zn 60%, O 28%"}, {"frequency_cm-1": 134, "symmetry": "A1 (∥ c)", "relative_intensity": 3, "raman_active": true, "kinetic_energy": "O 92%", "motion": "shifts O₃ groups"}, {"frequency_cm-1": 139, "symmetry": "A2", "relative_intensity": null, "raman_active": true, "kinetic_energy": "Zn 89%"}, {"frequency_cm-1": 155, "symmetry": "B2 (∥ b)", "relative_intensity": 0, "raman_active": true, "kinetic_energy": "O 52%, Zn 40%"}, {"frequency_cm-1": 163, "symmetry": "B1 (∥ a)", "relative_intensity": 3, "raman_active": true, "kinetic_energy": "O 84%"}, {"frequency_cm-1": 165, "symmetry": "A2", "relative_intensity": null, "raman_active": true, "kinetic_energy": "Zn 91%"}, {"frequency_cm-1": 172, "symmetry": "B1 (∥ a)", "relative_intensity": 0, "raman_active": true, "kinetic_energy": "O 62%, Zn 35%"}, {"frequency_cm-1": 173, "symmetry": "A1 (∥ c)", "relative_intensity": 1, "raman_active": true, "kinetic_energy": "Zn 59%, O 37%"}, {"frequency_cm-1": 200, "symmetry": "B2 (∥ b)", "relative_intensity": 6, "raman_active": true, "kinetic_energy": "O 57%, Zn 38%"}, {"frequency_cm-1": 200, "symmetry": "B1 (∥ a)", "relative_intensity": 1, "raman_active": true, "kinetic_energy": "Zn 58%, O 42%"}, {"frequency_cm-1": 214, "symmetry": "A1 (∥ c)", "relative_intensity": 0, "raman_active": true, "kinetic_energy": "O 52%, Zn 42%", "motion": "bends Si₂O₇ groups"}, {"frequency_cm-1": 225, "symmetry": "A1 (∥ c)", "relative_intensity": 0, "raman_active": true, "kinetic_energy": "Zn 83%"}, {"frequency_cm-1": 227, "symmetry": "B2 (∥ b)", "relative_intensity": 6, "raman_active": true, "kinetic_energy": "Zn 53%, O 46%"}, {"frequency_cm-1": 236, "symmetry": "B1 (∥ a)", "relative_intensity": 21, "raman_active": true, "kinetic_energy": "O 55%, Zn 39%"}, {"frequency_cm-1": 279, "symmetry": "A1 (∥ c)", "relative_intensity": 30, "raman_active": true, "kinetic_energy": "O 50%, Zn 39%"}, {"frequency_cm-1": 302, "symmetry": "B1 (∥ a)", "relative_intensity": 8, "raman_active": true, "kinetic_energy": "O 72%, Zn 28%", "motion": "shifts O₃ groups"}, {"frequency_cm-1": 304, "symmetry": "B2 (∥ b)", "relative_intensity": 5, "raman_active": true, "kinetic_energy": "O 76%, Zn 17%", "motion": "bends Si₂O₇ groups"}, {"frequency_cm-1": 333, "symmetry": "A1 (∥ c)", "relative_intensity": 0, "raman_active": true, "kinetic_energy": "O 89%", "motion": "bends Si₂O₇ groups"}, {"frequency_cm-1": 359, "symmetry": "B2 (∥ b)", "relative_intensity": 0, "raman_active": true, "kinetic_energy": "O 41%, Si 37%, Zn 22%"}, {"frequency_cm-1": 376, "symmetry": "A2", "relative_intensity": null, "raman_active": true, "kinetic_energy": "O 60%, Si 35%", "motion": "bends Si₂O₇ groups"}, {"frequency_cm-1": 423, "symmetry": "B1 (∥ a)", "relative_intensity": 6, "raman_active": true, "kinetic_energy": "O 76%, Si 15%", "motion": "stretches Zn–O"}, {"frequency_cm-1": 430, "symmetry": "B2 (∥ b)", "relative_intensity": 24, "raman_active": true, "kinetic_energy": "O 57%, Si 36%", "motion": "bends Si₂O₇ groups"}, {"frequency_cm-1": 478, "symmetry": "A1 (∥ c)", "relative_intensity": 4, "raman_active": true, "kinetic_energy": "O 85%", "motion": "bends Si₂O₇ groups"}, {"frequency_cm-1": 502, "symmetry": "B2 (∥ b)", "relative_intensity": 19, "raman_active": true, "kinetic_energy": "O 91%", "motion": "stretches Zn–O"}, {"frequency_cm-1": 502, "symmetry": "A2", "relative_intensity": null, "raman_active": true, "kinetic_energy": "O 90%", "motion": "turns O₃ groups"}, {"frequency_cm-1": 520, "symmetry": "A2", "relative_intensity": null, "raman_active": true, "kinetic_energy": "O 86%", "motion": "bends Si₂O₇ groups"}, {"frequency_cm-1": 533, "symmetry": "A1 (∥ c)", "relative_intensity": 12, "raman_active": true, "kinetic_energy": "O 87%", "motion": "bends O₃ groups"}, {"frequency_cm-1": 553, "symmetry": "A1 (∥ c)", "relative_intensity": 20, "raman_active": true, "kinetic_energy": "O 74%, Si 20%", "motion": "bends Si₂O₇ groups"}, {"frequency_cm-1": 567, "symmetry": "B1 (∥ a)", "relative_intensity": 3, "raman_active": true, "kinetic_energy": "O 94%", "motion": "bends Si₂O₇ groups"}, {"frequency_cm-1": 572, "symmetry": "A2", "relative_intensity": null, "raman_active": true, "kinetic_energy": "O 92%", "motion": "bends Si₂O₇ groups"}, {"frequency_cm-1": 573, "symmetry": "B1 (∥ a)", "relative_intensity": 54, "raman_active": true, "kinetic_energy": "O 84%", "motion": "bends Si₂O₇ groups"}, {"frequency_cm-1": 608, "symmetry": "B2 (∥ b)", "relative_intensity": 25, "raman_active": true, "kinetic_energy": "O 86%", "motion": "bends Si₂O₇ groups"}, {"frequency_cm-1": 682, "symmetry": "B1 (∥ a)", "relative_intensity": 13, "raman_active": true, "kinetic_energy": "O 98%", "motion": "stretches O–O antisymmetrically"}, {"frequency_cm-1": 692, "symmetry": "A1 (∥ c)", "relative_intensity": 16, "raman_active": true, "kinetic_energy": "O 55%, Si 45%", "motion": "stretches Si–O symmetrically"}, {"frequency_cm-1": 862, "symmetry": "B2 (∥ b)", "relative_intensity": 33, "raman_active": true, "kinetic_energy": "O 90%", "motion": "stretches Si–O symmetrically"}, {"frequency_cm-1": 894, "symmetry": "A1 (∥ c)", "relative_intensity": 2, "raman_active": true, "kinetic_energy": "O 100%", "motion": "stretches O–O symmetrically"}, {"frequency_cm-1": 930, "symmetry": "A1 (∥ c)", "relative_intensity": 65, "raman_active": true, "kinetic_energy": "O 66%, Si 34%", "motion": "stretches Si–O"}, {"frequency_cm-1": 935, "symmetry": "B1 (∥ a)", "relative_intensity": 100, "raman_active": true, "kinetic_energy": "O 60%, Si 40%", "motion": "stretches Si–O antisymmetrically"}, {"frequency_cm-1": 945, "symmetry": "B2 (∥ b)", "relative_intensity": 27, "raman_active": true, "kinetic_energy": "O 60%, Si 40%", "motion": "stretches Si–O antisymmetrically"}, {"frequency_cm-1": 950, "symmetry": "A1 (∥ c)", "relative_intensity": 46, "raman_active": true, "kinetic_energy": "O 65%, Si 35%", "motion": "stretches Si–O"}, {"frequency_cm-1": 984, "symmetry": "A2", "relative_intensity": null, "raman_active": true, "kinetic_energy": "O 60%, Si 40%", "motion": "stretches Si–O antisymmetrically"}, {"frequency_cm-1": 1077, "symmetry": "B2 (∥ b)", "relative_intensity": 49, "raman_active": true, "kinetic_energy": "O 82%, Si 18%", "motion": "stretches Si–O antisymmetrically"}]}, "ground_state": {"method": "r²SCAN", "program": "dft", "energy_above_hull_meV_per_atom": 115, "magnetic_order": "none"}, "notes_on_the_results": {"notes": ["The Born charges, as means over directions and each element's atoms, are 2.09 for Zn, 3.08 for Si and −1.45 for O. A line's dipole needn't follow from the mean Born charges, since their principal values run from −3.11 to 1.34 for O."]}, "run_times": {"this_property": ["r²SCAN DFPT Γ-point phonons, permittivity and Born charges with their ground state (16 atoms, 72 k-points, further k-points of its own for the field's response): 39 s on 16 vCPUs (AMD EPYC)."]}}